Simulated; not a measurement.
{"formula": "Li3Sc(BO3)2", "space_group": "P2_1/c", "property": "electric field gradients and quadrupole couplings", "method": {"name": "r²SCAN", "program": "dft", "known_error": "In our tests on 74 crystals, 83 quadrupole couplings of various elements lay typically 10% from the measured ones, and within 25% four times in five, though small ones can be far off."}, "notes": ["The gradients are for atoms at rest. Vzz is the tensor's principal value of largest size. A coupling is the size of eQVzz/h, for the isotope's tabulated quadrupole moment Q (Stone, IAEA, INDC(NDS)-0833, 2021). A site's number counts its element's sites in the structure's order.", "The remaining notes are on the crystal's structure and ground state.", "The gap in r²SCAN is typically 20 to 30% too narrow, by our tests."], "caution": "Some of these results are doubtful; see the notes after them.", "structure": {"cell": {"a": 4.764, "b": 5.928, "c": 9.383, "beta": 119.84}, "sites": [["Li", "2a", 0, 0, 0], ["Li", "4e", 0.3128, 0.2509, 0.2965], ["Sc", "2c", 0, 0, 0.5], ["B", "4e", 0.3908, 0.6931, 0.3757], ["O", "4e", 0.1224, 0.7357, 0.3898], ["O", "4e", 0.3072, 0.2477, 0.4966], ["O", "4e", 0.3709, 0.5832, 0.2412]], "relaxed_in": "r²SCAN", "starting_structure": "a measured one from the Crystallography Open Database"}, "values": {"sites": {"Li1": {"Vzz_1e21_V_per_m2": 0.35, "asymmetry": 0.26, "isotope": "7Li", "quadrupole_coupling_size_MHz": 0.336, "highest_NQR_line_MHz": 0.17}, "Li2": {"Vzz_1e21_V_per_m2": 0.133, "asymmetry": 0.74, "isotope": "7Li", "quadrupole_coupling_size_MHz": 0.129, "highest_NQR_line_MHz": 0.07}, "Sc": {"Vzz_1e21_V_per_m2": -2.36, "asymmetry": 0.47, "isotope": "45Sc", "quadrupole_coupling_size_MHz": 12.5, "highest_NQR_line_MHz": 2.63}, "B": {"Vzz_1e21_V_per_m2": 2.76, "asymmetry": 0.04, "Vzz_axis": "at 89° to its shortest bond (to O)", "isotope": "11B", "quadrupole_coupling_size_MHz": 2.71, "highest_NQR_line_MHz": 1.36}, "O1": {"Vzz_1e21_V_per_m2": -5.38, "asymmetry": 0.97, "isotope": "17O", "quadrupole_coupling_size_MHz": 3.33, "highest_NQR_line_MHz": 0.885}, "O2": {"Vzz_1e21_V_per_m2": -5.88, "asymmetry": 0.88, "isotope": "17O", "quadrupole_coupling_size_MHz": 3.64, "highest_NQR_line_MHz": 0.981}, "O3": {"Vzz_1e21_V_per_m2": -5.8, "asymmetry": 0.87, "isotope": "17O", "quadrupole_coupling_size_MHz": 3.59, "highest_NQR_line_MHz": 0.97}}}, "ground_state": {"method": "r²SCAN", "program": "dft", "energy_above_hull_meV_per_atom": 0, "magnetic_order": "none"}, "notes_on_the_results": {"notes": ["Among the atoms of B, Vzz lies along 2 different directions.", "By Löwdin's projections, B's p orbital along the axis of Vzz holds 0.54 electrons, and the two across it 0.65 each on average. These counts move charge from anions to cations, so they compare only between sites with like neighbours, and to about 0.03 electron. In our tests an imbalance of under 0.2 electron followed the gradient poorly.", "Where the asymmetry is near 1, Vzz's sign and axis say little."]}, "run_times": {"this_property": ["r²SCAN single point with electric field gradients (24 atoms, 180 k-points): 6 s on 16 vCPUs (AMD EPYC).", "r²SCAN single point (24 atoms, 180 k-points): 9 s on 16 vCPUs (AMD EPYC).", "Together these used 4.0 vCPU-minutes."]}}